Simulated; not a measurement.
{"formula": "Sc3SbO7", "space_group": "C222_1", "property": "spin–orbit splittings at the band edges", "method": {"name": "r²SCAN with spin–orbit coupling", "program": "dft", "known_error": "In our tests on 11 semiconductors with no atom heavier than tellurium, r²SCAN's split-off energies were typically 5% under the measured ones (in Carrier and Wei, arXiv:cond-mat/0403409), while its gaps are usually too narrow, and its spin splittings have had only one test against measurement (Sakano et al., arXiv:1205.3005)."}, "notes": ["The bands, and so the gap, were made self-consistent with spin–orbit coupling, with no atom moved.", "Coordinates of k are in the reciprocal axes of the conventional cell.", "The remaining notes are on the crystal's structure and ground state.", "The gap in r²SCAN is typically 20 to 30% too narrow, by our tests."], "values": {"r²SCAN_gap_without_the_coupling_eV": 4.07, "r²SCAN_gap_with_the_coupling_eV": 4.07, "valence_top_at": "zone-boundary point k = (0, 1, 0)", "conduction_bottom_at": "Γ", "valence_spin_splitting_meV": 0, "valence_spin_splitting_coefficient_α_eV_Å": "under 0.05", "conduction_spin_splitting_meV": 0, "conduction_spin_splitting_coefficient_α_eV_Å": "under 0.05"}, "structure": {"cell": {"a": 7.142, "b": 9.998, "c": 7.087}, "sites": [["Sc", "4a", 0.0268, 0, 0], ["Sc", "8c", 0.2326, 0.2635, 0.7546], ["Sb", "4a", 0.5009, 0, 0], ["O", "4b", 0, 0.1282, 0.25], ["O", "4b", 0, 0.5812, 0.25], ["O", "4b", 0, 0.857, 0.25], ["O", "8c", 0.1942, 0.3681, 0.0399], ["O", "8c", 0.2096, 0.3755, 0.4679]], "relaxed_in": "r²SCAN", "starting_structure": "a calculated one from the Alexandria database"}, "ground_state": {"method": "r²SCAN", "program": "dft", "energy_above_hull_meV_per_atom": 58, "magnetic_order": "none"}, "notes_on_the_results": {"notes": ["Without the coupling, neither edge is a threefold level that lies clear of the other bands, so no split-off energy is given.", "Spins at the valence edge: the band's two branches lie within 1 meV of each other. Near the zone-boundary point k = (0, 1, 0) they have no splitting that is linear in k, or one with a coefficient under 0.05 eV Å.", "Spins at the conduction edge: the band's two branches lie within 1 meV of each other. Near Γ they have no splitting that is linear in k, or one with a coefficient under 0.05 eV Å. The fit gives about 0.009, which is too small to be resolved here."]}, "run_times": {"this_property": ["r²SCAN+SOC single point with band energies (22 atoms, 48 k-points, with a search for the band edges over many further k-points): 73 s on 16 vCPUs (AMD EPYC)."]}}